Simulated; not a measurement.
{"formula": "BaS", "space_group": "Pm-3m", "property": "effective masses", "method": {"name": "r²SCAN+rVV10 without spin–orbit coupling or phonons, as the bare bands' conductivity masses, averaged over each edge's carriers at 300 K", "program": "The DFT code and BoltzTraP2 26.3.1", "known_error": "In our tests against HSE06 with spin–orbit coupling, r²SCAN's mean masses were 8% off for the electrons of 12 semiconductors and 13% off for the holes of nine, which were mostly too light."}, "notes": ["The distance to the next band is the least at one k-point, among the states within 0.1 eV of the edge.", "The remaining notes are on the crystal's structure and ground state.", "The gap in r²SCAN+rVV10 is typically 20 to 30% too narrow, by our tests."], "values": {"electron_mass_mₑ": 0.45, "electron_density_of_states_mass_mₑ": 0.87, "effective_density_of_conduction_states_at_300_K_per_cm3": 2e+19, "conduction_bottom_at": "Γ", "distance_to_the_next_conduction_band_eV": 0.0, "hole_mass_mₑ": 0.56, "hole_density_of_states_mass_mₑ": 1.7, "effective_density_of_valence_states_at_300_K_per_cm3": 5.6e+19, "valence_top_at": "M", "distance_to_the_next_valence_band_eV": 0.0}, "structure": {"cell": {"a": 3.811}, "sites": [["Ba", "1a", 0, 0, 0], ["S", "1b", 0.5, 0.5, 0.5]], "relaxed_in": "r²SCAN+rVV10", "starting_structure": "a calculated one from the Materials Cloud three-dimensional crystals database, as copied in the data set Massive Atomic Diversity"}, "ground_state": {"method": "r²SCAN+rVV10", "program": "dft", "energy_above_hull_meV_per_atom": 158, "magnetic_order": "none"}, "notes_on_the_results": {"notes": ["Two bands meet at the conduction bottom.", "The remaining notes are on the crystal's structure and ground state.", "The crystal lies 158 meV per atom above another structure of this formula, a measured one (COD 9008600) in space group Fm-3m."]}, "run_times": {"this_property": ["r²SCAN+rVV10 single point with band energies, 6 runs (2 atoms, 256 k-points): from 6 s (bands at 56 k-points) to 14 s (bands at 320 k-points) on 4 vCPUs (AMD EPYC), summing to 49 s.", "BoltzTraP2, band interpolation and Boltzmann transport (2 atoms, 5 bands, 545 irreducible k-points): 75 s on 4 vCPUs (Intel Xeon).", "Together these used 8.3 vCPU-minutes."]}}